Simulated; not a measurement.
{"formula": "GeSeS", "space_group": "P2_1/c", "property": "one free layer's structure and bands, and the energy to peel it off the crystal", "method": {"name": "r²SCAN+rVV10, with HSE06 for the gap that is marked so", "program": "dft", "known_error": "In our tests its exfoliation energies lay within the wide scatter of measurements for three crystals and 35% under the one measurement for a fourth, the gaps of 11 monolayers were on average a fifth narrower than tunnelling spectra give on a substrate (which itself narrows them), and the ionisation energies of three dichalcogenides were within 0.15 eV of the usual values on a substrate, so that with the narrow gaps their affinities came out 0.4 to 0.6 eV too large, while wide-gap BN's ionisation energy was 1.5 eV too small. Those tests were all without HSE06."}, "notes": ["X lies along the layer's a, and Y along its b.", "The layer's values leave out spin–orbit coupling.", "The shortest contact between the crystal's layers is Se–Se.", "The layer was relaxed with about 14 Å of vacuum between its images, keeping its symmetry, and wasn't tested for distortions or unstable vibrations. Its cell is converged to about 0.3% by its stress, with any steps made between relaxations in fixed cells.", "The space group and the ground state are the bulk crystal's, as are the sizes of the errors in the later notes, though their warnings about the method hold for the layer too.", "The remaining notes are on the crystal's structure and ground state.", "The gap in r²SCAN+rVV10 is typically 20 to 30% too narrow, by our tests."], "caution": "Some of these results are doubtful; see the notes after them.", "structure": {"free_layer": {"layer_group_in_its_standard_setting": "p2_1/b11", "cell": {"a": 6.042, "b": 8.317, "gamma": 90.0}, "columns": ["element", "x", "y", "height_Å"], "atoms": [["Ge", 0.0999, 0.3603, -0.8], ["Ge", 0.5999, 0.1397, -0.8], ["Ge", 0.4001, 0.8603, 0.8], ["Ge", 0.9001, 0.6397, 0.8], ["Se", 0.4552, 0.8897, -1.529], ["Se", 0.9552, 0.6103, -1.529], ["Se", 0.0448, 0.3897, 1.529], ["Se", 0.5448, 0.1103, 1.529], ["S", 0.4432, 0.3611, -1.608], ["S", 0.9433, 0.1389, -1.608], ["S", 0.0568, 0.8611, 1.608], ["S", 0.5568, 0.6389, 1.608]], "relaxed_in": "r²SCAN+rVV10"}, "bulk_crystal": {"cell": {"a": 6.208, "b": 8.434, "c": 5.989, "beta": 99.86}, "sites": [["Ge", "4e", 0.1269, 0.1388, 0.1275], ["Se", "4e", 0.2529, 0.6076, 0.5072], ["S", "4e", 0.2533, 0.1385, 0.4985]], "relaxed_in": "r²SCAN+rVV10", "starting_structure": "a calculated one, made by putting other elements into a structure from the Materials Project or the Crystallography Open Database and relaxing it with the learned potential PET-OMat"}}, "values": {"exfoliation_energy_meV_per_Å2": 15.5, "exfoliation_energy_meV_per_atom": 65, "layer_band_gap_eV": 2.52, "layer_gap_is_direct": null, "layer_least_direct_gap_eV": 2.54, "layer_least_direct_gap_at": "Γ", "layer_band_gap_hse06_eV": 3.24, "layer_ionisation_energy_eV": 6.24, "layer_electron_affinity_eV": 3.72, "layer_magnetic_order": "none", "layer_thickness_between_outermost_nuclei_Å": 3.22, "layer_strain_when_freed_percent": {"least": -1.4, "greatest": 0.9}, "layer_spacing_in_the_crystal_Å": 6.12, "shortest_contact_between_layers_Å": 3.58}, "ground_state": {"method": "r²SCAN+rVV10", "program": "dft", "energy_above_hull_meV_per_atom": 7, "magnetic_order": "none"}, "notes_on_the_results": {"notes": ["The layer's gap comes out indirect, with its valence top at Γ and its conduction bottom at a point 0.4 of the way from Γ to X, but by under 0.1 eV, too little for the method to settle.", "In HSE06, by the DFT code, at the same positions and without spin–orbit coupling, the layer's gap is 3.24 eV, direct or nearly so. The crystal's gap in HSE06 is 2.61 eV."]}, "run_times": {"this_property": ["r²SCAN+rVV10 single point, 7 runs (12 atoms): from 20 s (60 k-points) to 65 s (12 k-points, cell with vacuum) on 4 vCPUs (Intel Xeon), summing to 4.1 min.", "r²SCAN+rVV10 single point, 3 runs (12 atoms, 60 k-points): 6 to 12 s each on 16 vCPUs, summing to 24 s.", "r²SCAN+rVV10 relaxation in a fixed cell, 4 runs (12 atoms, 12 k-points, cell with vacuum): from 51 s (4 steps) to 66 s (5 steps) on 16 vCPUs (Intel Xeon), summing to 3.9 min.", "r²SCAN+rVV10 single point with band energies, 6 runs (12 atoms, 12 k-points, cell with vacuum): from 14 s (bands at 26 k-points) to 39 s (bands at 50 k-points) on 16 vCPUs, summing to 2.4 min.", "HSE06 single point with band energies (12 atoms, 8 k-points, bands at 4 k-points, cell with vacuum): 3.6 min on 32 vCPUs (Intel Xeon).", "HSE06 single point with band energies (12 atoms, 45 k-points, bands at 6 k-points): 1.8 min on 16 vCPUs (AMD EPYC).", "Together these used 4.4 vCPU-hours."]}}